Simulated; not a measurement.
{"formula": "Ta3B4", "space_group": "Immm", "property": "vacancy", "of": {"defect": "Ta vacancy", "site": ["Ta", "2a", 0, 0, 0], "charge": 0}, "method": {"name": "r²SCAN supercell, relaxed in a fixed cell", "program": "dft", "known_error": "In 25 pure metals the vacancy's energy was 0.3 eV from the measured one on average and up to 1.1 eV off; no alloy or metallic compound was checked, and of magnetic compounds only two oxides, whose O vacancies were 0.3 and 0.9 eV too high."}, "notes": ["It is in a supercell of 63 atoms that repeats every 9.4 Å.", "In the compound the chemical potential of Ta is at most its element's, and wherever it is lower, the vacancy costs less by as much.", "An element's sites are numbered in the order in which the structure lists them.", "The values leave out spin–orbit coupling."], "structure": {"cell": {"a": 3.134, "b": 3.288, "c": 13.997}, "sites": [["Ta", "2a", 0, 0, 0], ["Ta", "4j", 0.5, 0, 0.1851], ["B", "4i", 0, 0, 0.4359], ["B", "4j", 0.5, 0, 0.3663]], "relaxed_in": "r²SCAN", "starting_structure": "a measured one from the Crystallography Open Database"}, "values": {"formation_energy_with_its_atom_put_in_its_element_eV": 2.36, "the_same_with_no_atom_moved_eV": 2.57, "element_as": "bcc Ta (space group Im-3m)", "change_of_net_moment_muB": 0.0}, "ground_state": {"method": "r²SCAN", "program": "dft", "energy_above_hull_meV_per_atom": 0, "magnetic_order": "none"}, "notes_on_the_results": {"notes": ["Of the sites that DFT relaxed, the cheapest is Ta1.", "Relaxing moves the nearest atoms: 12 B by 0.05 Å inwards on average.", "A learned potential (PET-OMat) gave DFT its first guesses, and found no other low minimum by pushing the atoms around this vacancy. Also relaxed: Ta2, 0.73 eV higher (its largest move is B's 0.09 Å)."]}, "run_times": {"this_property": ["The learned potential PET-OMat, relaxations of a supercell with a vacancy (62 atoms, 2 defect positions): 37 s on 16 vCPUs (AMD EPYC).", "r²SCAN relaxation in a fixed cell, 3 runs (3×3×3 k-mesh): from 33 s (63 atoms, 4 steps) to 76 s (62 atoms, 5 steps) on 16 vCPUs (AMD EPYC), summing to 2.5 min.", "r²SCAN single point, 7 runs (62 atoms): from 13 s (3×3×3 k-mesh) to 73 s (3×3×3 k-mesh, spin-polarised) on 16 vCPUs, summing to 4.7 min.", "r²SCAN single point, 2 runs (7 atoms): 3 s (243 k-points) and 15 s (1,944 k-points) on 4 vCPUs (Intel Xeon).", "Together these used 2.1 vCPU-hours.", "Its runs, timed or not, include those on the perfect crystal, but not any shared ones behind its element's energy."]}}